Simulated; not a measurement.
{"title": "A matched pair for the selective deposition of Ru: RuO₄, with nPrCOOH as the inhibitor, on Ru(0001) and on SiO₂", "precursor": "RuO₄ [ruthenium tetroxide]", "inhibitor": "nPrCOOH [butanoic acid]", "co-reactant": "H₂ [hydrogen]", "series": ["Selective deposition: RuO₄ [ruthenium tetroxide], after each inhibitor, on two surfaces. The first is bare Ru(0001), and the second is amorphous SiO₂ with 4.1 OH per nm²"], "method": "Plane-wave PAW DFT, on periodic slabs. Learned potentials quenched any glass and proposed the poses and paths, and r²SCAN+rVV10 refined the lowest, so it gives the structures, bond lengths and charges. The other functionals' energies are single points on those structures, with hybrids only where the slab has a gap. A lower pose or path may exist, and only a few sorts of first reaction were searched. On a layer those were up to three sorts at what is left of the surface, and one attack on the inhibitor.", "known_errors": "Such calculations failed our test of whether they predict a measured selectivity. A kinetic rule, which we fixed beforehand, turned their energies into a call of growth on one surface, on the other, or with no selectivity. It was right for 22 of 50 published cases (44%), where always saying “no selectivity” is right for 25. Of the 25 selective cases it got 6 and had 3 backwards, and it called 9 of the other 25 selective. Where all the functionals agreed it was right for 19 of 38. On 24 further cases it got 11, as does that same guess. This tests the slabs, the energies and that rule together, and says nothing of any one energy's accuracy. The simpler comparisons of rates that are given here weren't tested themselves, and neither they nor the methods' agreement should be read as a forecast of whether or where a film grows. Each surface is one small, ideal patch, which is taken to stay as it is. A rate is that of the most reactive site that was found, however scarce, so a face with few such sites can seem as reactive as one with many. Steps, grain boundaries, dirt, later reactions, the precursor's decomposition in the gas and the growth of nuclei are left out, so a ratio of first steps' rates isn't a film's selectivity. This method's transition states missed our check against measurements: r²SCAN+rVV10 put 18 of 19, mostly of small molecules on silicon and metals, lower against the gas than experiments do, and was off by 0.38 eV on average (76% of their mean size, or 3.7 decades in a rate at 250 °C), and rev-vdW-DF2 by 0.30 eV (59%). A second check judged r²SCAN+rVV10's mean errors by pass marks that we fixed beforehand. Its measurements are mostly of small molecules, and its desorptions mostly of weakly bound ones, near 200 K. The 55 free-energy barriers to desorption from metals were 22% off, mostly too high, which passes, but is no better than guessing one value for all (rev-vdW-DF2 was 30% off, mostly too low, and misses). Without Au and Ag r²SCAN+rVV10's error is 32%, which would miss. The 31 on bare oxides and graphite were 18% off, which passes (rev-vdW-DF2 was 29% off, and misses). The 20 prefactors of desorption were 1.5 decades off, mostly too high, which only just passes, but is no better than guessing one value for all. The 16 free-energy barriers to a first reaction on metals were 26% off, mostly too low, which misses (rev-vdW-DF2 was 26% off, mostly too low, and misses). The 14 free-energy barriers to a layer's decomposition on metals were 51% off, mostly too high, which misses, and is no better than guessing one value for all (rev-vdW-DF2 was 50% off, and misses). The worst was four times too high, in a perfect layer that left its fragments no free site, and 3 more layers gave no value. The 10 chances that a precursor reacts at a collision were 4.2 decades off, too high in 8, which misses, and is no better than guessing one value for all (rev-vdW-DF2 was 4.0 decades off, too high in 8, and misses). About half of those references are our estimates from the dose that saturates a face, whereas the calculation is for its best site. The 12 chances that H₂ or CH₄ reacts at a collision with a metal were 1.6 decades off, too high in 12, which passes (rev-vdW-DF2 was 1.0 decades off, too high in 10, and passes). The 43 full layers' densities were 27% off, which misses. On metals the outcome was right for 42 of 43 molecules that react on heating, and 18 of 27 that leave whole, which misses. Another 5 of its slowest cases hadn't ended. No rate was checked for a precursor of Mo, Ru or Hf, on a native oxide, or for any precursor on a layer. The SiO₂ slab isn't in its lowest form. The values here count from the slab as it was prepared, unless they say otherwise.", "definitions": "Energies are electronic ones, in eV, with no zero-point term. A binding energy, a top and a reaction energy count from the surface and the molecule apart, and are negative where they lie lower. A reaction's top is its highest saddle, or what stands in for one, and its products may lie higher still. Its barrier is that top above the whole molecule's bound state, as it's given. No barrier was searched between that state and the gas or a path's start, so the desorption barrier is taken as the binding's size. A reaction's values are those of the site where its path was followed, and its product may lie lower at another. A table of the fastest reaction's rates takes each method's own fastest at each temperature. But on a layer each reaction's way in from the gas was followed too, and gives the top where it's the harder step. A layer's loss counts from the intact layer, with any co-reactant apart. It's that of one of the better-held molecules, so a weaker one may go sooner, and the last ones later. A method that has no value for it is given r²SCAN+rVV10's in the fates. Those and the uptakes are a freshly dosed layer's, before any co-reactant. A star marks what is bound to the surface, and ·H a molecule or ligand that has taken up a hydrogen.", "rates": {"about": "Rates are by transition-state theory, from each named method's energies on r²SCAN+rVV10's structures, with a value for each temperature. The spread is the range of the methods' logarithms. rev-vdW-DF2 and optB88-vdW are close kin, so their agreement shows little. Gases are ideal, with their translation, rigid rotation, symmetry number and spin. Calculated vibrations are r²SCAN+rVV10's harmonic ones, of the whole molecule and of the surface's light atoms that it engages. A small imaginary one counts as real, and any under 50 cm⁻¹ is raised to that. Vibrations from the clean face are r²SCAN+rVV10's harmonic ones for the same sort of state without the inhibitor, so they leave out any entropy that crowding takes. Estimated vibrations come from a rule of ours, which turns a gas's rigid motions into soft vibrations and is fitted to calculated ones, so their prefactors are only typical ones. On 919 calculated states, most of them outside that fit, it misses the free energy's thermal part by 12% on average (about 13-fold in a rate at 280 °C), and by far more with bulky ligands, so it's shifted to match a like calculated state where there is one. Every site is taken to cover 0.2 nm², to match the calculated one, to ignore its neighbours and to trap each molecule that strikes it while it's empty. Desorption follows from that by detailed balance. “At once” marks a constant over kT/h, about 10¹³ s⁻¹, where this theory fails and no spread is given. A reaction's rate is how fast an unreacted site is converted for good, if that were its only reaction. A product can fall back until its by-product leaves, or until a further step uses it up, which is assumed to take a second. Only the time that a site spends unreacted is counted, unless a reaction's note says otherwise, so a rate can exceed that step's. A layer's group that leaves as a molecule counts as lost only once it's in the gas. An H atom that splits off an arriving molecule on a metal is assumed not to return. The rate includes the wait for a molecule, so it can't exceed the collisions, and methods that all reach that limit may still differ on the barrier. Tunnelling, other conformers and a weakly bound molecule's free gliding are left out, so the spread isn't the whole error. These are single steps on an ideal face, and not rates of growth.", "celsius": [150, 250, 350], "pressures_Pa": {"precursor": 10, "inhibitor": 100, "co-reactant": 100}}, "surfaces": {"Ru(0001)": {"is": "bare Ru(0001)", "work_function_eV": {"r²SCAN+rVV10": 5.15}}, "SiO₂": {"is": "amorphous SiO₂ with 4.1 OH per nm²", "note": "This is one patch of 1.5 nm² of one glass, whose sites differ from each other and from other patches'. It has strained small rings, and hollows about 5 Å deep.", "slab's_band_edges_from_the_vacuum_eV": {"r²SCAN+rVV10": {"highest_filled": -8.15, "lowest_empty": -1.93}, "HSE06-D3(BJ)": {"highest_filled": -9.09, "lowest_empty": -1.75}}}}, "precursor_on_the_clean_surfaces": {"Ru(0001)": {"cell": "1.01 nm², 64 atoms before the gas, 3×3 k-points and 540 eV", "doubts": ["Some of these results are doubtful; see the notes after them."], "whole_molecule": {"held_by": "9 bonds between its O and the face's Ru and 1 bond between its Ru and the face's Ru", "shortest_distances_Å": {"its O to the face's Ru": 2.13, "its Ru to the face's Ru": 2.78}, "its_most_stretched_bond": "Ru–O, by 17%", "bader_charge_of_the_bound_molecule_e": -1.9, "binding_energy_eV": {"r²SCAN+rVV10": -4.76, "rev-vdW-DF2": -4.09, "optB88-vdW": -4.15, "spread": "0.67 eV (14%)"}, "vibrations": "calculated", "desorption": {"log10_prefactor_per_second_at_250_C": 16.8, "log10_rate_constant_per_second": {"r²SCAN+rVV10": [-39.2, -28.5, -21.2], "rev-vdW-DF2": [-31.1, -21.9, -15.7], "optB88-vdW": [-31.9, -22.5, -16.2], "spread": [8.1, 6.6, 5.5]}}}, "fastest_reaction_by_r²SCAN+rVV10_at_250_C": {"equation": "RuO₄ → RuO₃* + O*", "doubts": ["Some of these results are doubtful; see the notes after them."], "sort": "scission of its Ru–O bond", "lengths_at_its_top_Å": {"Ru–O, parting": 2.31}, "bader_charge_of_the_gas's_atoms_at_its_end_e": -2.4, "reaction_energy_eV": {"r²SCAN+rVV10": -5.64, "rev-vdW-DF2": -4.83, "optB88-vdW": -4.86, "spread": "0.81 eV (14%)"}, "vibrations": "calculated", "notes_on_the_results": {"doubts": ["One of its bonds parts where no saddle was located, so its saddle is that of another stage.", "Its reaction energy is that of a lower form of the product, to which no way was calculated."]}}, "notes_on_the_results": {"doubts": ["The search for poses also met a reacted state (RuO₄ → RuO₂* + O* + O*) at about -6.7 eV in r²SCAN+rVV10, below the bound molecule and every product on the surface that is given. No path to it is given, so the molecule may be held more firmly than these values and rates suggest.", "One of its paths starts from a minimum at about -5.3 eV in r²SCAN+rVV10, which lies below the bound molecule but wasn't counted as whole. A molecule that settles there is held more firmly, and may face higher barriers, than is given."]}}, "SiO₂": {"cell": "1.45 nm², 101 atoms before the gas, 1×1 k-points and 540 eV", "whole_molecule": {"held_by": "no bond or hydrogen bond, going by distances", "shortest_distances_Å": {"its Ru to the face's O": 3.24}, "bader_charge_of_the_bound_molecule_e": -0.02, "binding_energy_eV": {"r²SCAN+rVV10": -0.64, "rev-vdW-DF2": -0.49, "optB88-vdW": -0.7, "HSE06-D3(BJ)": -0.7, "ωB97M-V": -0.62, "spread": "0.21 eV (33%)"}, "vibrations": "calculated", "desorption": {"log10_prefactor_per_second_at_250_C": 15.2, "log10_rate_constant_per_second": {"r²SCAN+rVV10": [8.9, 10.1, 10.9], "rev-vdW-DF2": [10.6, 11.5, 12.1], "optB88-vdW": [8.2, 9.5, 10.4], "HSE06-D3(BJ)": [8.2, 9.6, 10.5], "ωB97M-V": [9.1, 10.3, 11.1], "spread": [2.4, 2.0, 1.7]}}}, "fastest_reaction_by_r²SCAN+rVV10_at_250_C": {"equation": "O–H* + RuO₄ → O–RuO₃(OH)*", "doubts": ["Some of these results are doubtful; see the notes after them."], "sort": "addition of the face's O–H to its oxo ligand", "lengths_at_its_top_Å": {"O–H, parting": 1.39, "H–O, forming": 1.07, "Ru–O, forming": 2.22}, "bader_charge_of_the_gas's_atoms_at_its_end_e": -0.1, "reaction_energy_eV": {"r²SCAN+rVV10": 0.51, "rev-vdW-DF2": 0.62, "optB88-vdW": 0.41, "HSE06-D3(BJ)": 0.64, "ωB97M-V": 0.67, "spread": "0.26 eV (51%)"}, "vibrations": "calculated", "log10_prefactor_per_second_at_250_C": 11.0, "notes_on_the_results": {"doubts": ["By r²SCAN+rVV10 at 250 °C its product mostly falls back, so its rate rests on the assumed further step, and would be higher if that is quicker."]}}}}, "inhibitor_on_the_clean_surfaces": {"Ru(0001)": {"cell": "1.01 nm², 64 atoms before the gas, 3×3 k-points and 540 eV", "whole_molecule": {"held_by": "1 bond between its O and the face's Ru", "shortest_distances_Å": {"its O to the face's Ru": 2.14}, "its_most_stretched_bond": "O–H, by 4%", "bader_charge_of_the_bound_molecule_e": -0.05, "binding_energy_eV": {"r²SCAN+rVV10": -1.27, "rev-vdW-DF2": -1.04, "optB88-vdW": -1.12, "spread": "0.23 eV (18%)"}, "vibrations": "calculated", "desorption": {"log10_prefactor_per_second_at_250_C": 17.3, "log10_rate_constant_per_second": {"r²SCAN+rVV10": [2.9, 5.7, 7.5], "rev-vdW-DF2": [5.6, 7.9, 9.4], "optB88-vdW": [4.7, 7.2, 8.8], "spread": [2.7, 2.2, 1.9]}}}, "fastest_reaction_by_r²SCAN+rVV10_at_250_C": {"equation": "nPrCOOH → C₄H₇O₂* + H*, by C–H scission", "doubts": ["Some of these results are doubtful; see the notes after them."], "sort": "scission of one of its C–H bonds", "lengths_at_its_top_Å": {"C–H, parting": 1.44}, "bader_charge_of_the_gas's_atoms_at_its_end_e": -0.74, "reaction_energy_eV": {"r²SCAN+rVV10": -1.86, "rev-vdW-DF2": -1.42, "optB88-vdW": -1.34, "spread": "0.52 eV (28%)"}, "vibrations": "calculated", "log10_prefactor_per_second_at_250_C": 12.0, "notes_on_the_results": {"doubts": ["Its reaction energy is that of a lower form of the product, to which no way was calculated."]}}, "other_reactions": [{"equation": "nPrCOOH → C₄H₇O₂* + H*, by O–H scission", "doubts": ["Some of these results are doubtful; see the notes after them."], "r²SCAN+rVV10": {"reaction_energy_eV": -2.39}, "notes_on_the_results": {"doubts": ["Its reaction energy is that of a lower form of the product, to which no way was calculated."]}}]}, "SiO₂": {"cell": "1.45 nm², 101 atoms before the gas, 1×1 k-points and 540 eV", "whole_molecule": {"held_by": "2 hydrogen bonds between its O and the face's H and 1 hydrogen bond between its H and the face's O", "shortest_distances_Å": {"its O to the face's H": 1.76, "its H to the face's O": 1.81}, "bader_charge_of_the_bound_molecule_e": 0.03, "binding_energy_eV": {"r²SCAN+rVV10": -1.33, "rev-vdW-DF2": -1.25, "optB88-vdW": -1.48, "HSE06-D3(BJ)": -1.36, "ωB97M-V": -1.31, "spread": "0.23 eV (17%)"}, "vibrations": "calculated", "desorption": {"log10_prefactor_per_second_at_250_C": 18.6, "log10_rate_constant_per_second": {"r²SCAN+rVV10": [3.9, 6.7, 8.6], "rev-vdW-DF2": [4.9, 7.5, 9.3], "optB88-vdW": [2.1, 5.2, 7.4], "HSE06-D3(BJ)": [3.5, 6.4, 8.4], "ωB97M-V": [4.1, 6.9, 8.8], "spread": [2.8, 2.3, 1.9]}}}, "fastest_reaction_by_r²SCAN+rVV10_at_250_C": {"equation": "OH* + nPrCOOH → C₄H₇O₂* + H₂O", "sort": "condensation of its O–H with the face's O–H group", "lengths_at_its_top_Å": {"O–H, parting": 1.15, "Si–O, parting": 1.78, "H–O, forming": 1.24, "Si–O, forming": 1.83}, "reaction_energy_with_the_by_product_in_the_gas_eV": {"r²SCAN+rVV10": -0.08, "rev-vdW-DF2": -0.03, "optB88-vdW": -0.2, "HSE06-D3(BJ)": -0.11, "ωB97M-V": -0.15, "spread": "0.17 eV"}, "the_same_with_the_product_settled_to_a_lower_form_which_the_rates_do_not_use_eV": {"r²SCAN+rVV10": -0.32, "rev-vdW-DF2": -0.32, "optB88-vdW": -0.47, "HSE06-D3(BJ)": -0.39, "ωB97M-V": -0.36, "spread": "0.15 eV (47%)"}, "desorption_barrier_of_the_by_product_eV": {"r²SCAN+rVV10": 0.62, "rev-vdW-DF2": 0.61, "optB88-vdW": 0.65, "HSE06-D3(BJ)": 0.62, "ωB97M-V": 0.54, "spread": "0.11 eV (18%)"}, "vibrations": "calculated", "log10_prefactor_per_second_at_250_C": 12.6}, "other_reactions": [{"equation": "nPrCOOH → C₄H₇O₂* + H*, by O–H scission, opening one of the face's Si–O bonds", "r²SCAN+rVV10": {"reaction_energy_eV": -0.87}, "notes_on_the_results": {"doubts": ["At 250 °C its product mostly falls back."]}}]}}, "inhibitor_layers": {"Ru(0001)": {"form": "a layer of C₄H₇O₂ from nPrCOOH, held by O–Ru bonds (nPrCOOH → C₄H₇O₂* + ½ H₂)", "molecules_in_the_cell": 10, "molecules_per_nm2": 6.3, "height_Å": 6.6, "bonds_to_the_face": {"O–Ru": {"for_each_molecule": 2.0, "mean_Å": 2.09}}, "share_of_the_face_hidden_from_above": 1.0, "widest_opening_from_above_Å": 0.0, "widest_opening_with_one_missing_Å": 1.8, "energy_of_adding_the_first_eV": {"r²SCAN+rVV10": -1.7, "rev-vdW-DF2": -1.46, "optB88-vdW": -1.58, "spread": "0.24 eV (14%)"}, "loss_by_heat": {"equation": "C₄H₇O₂* → C₄H₇O* + O*", "doubts": ["An acid's layer on a metal may also decompose by C–H scission, which wasn't searched, and so may go far sooner than this.", "Some of these results are doubtful; see the notes after them."], "reaction_energy_eV": {"r²SCAN+rVV10": 1.13, "rev-vdW-DF2": 0.97, "optB88-vdW": 1.03, "spread": "0.16 eV (14%)"}, "vibrations": "calculated and estimated", "notes_on_the_results": {"doubts": ["By r²SCAN+rVV10 at 250 °C its product mostly falls back, so its rate of crossing is an upper limit on its decomposing by this path.", "In C₄H₇O₂* → C₄H₇O* + O* nothing was followed to the gas. Its products lie where the path ended, which may be far above their lowest places. So the molecule may decompose nearly as fast as it crosses that top."]}}}, "SiO₂": {"form": "a layer of C₄H₇O₂ from nPrCOOH, held by O–Si bonds, in place of some of the face's OH (nPrCOOH + OH* → C₄H₇O₂* + H₂O)", "molecules_in_the_cell": 5, "molecules_per_nm2": 3.4, "height_Å": 3.8, "bonds_to_the_face": {"O–Si": {"for_each_molecule": 1.0, "mean_Å": 1.64}}, "hydrogen_bonds": {"the face's O–H to its O": {"for_each_molecule": 0.2, "mean_Å": 1.76}}, "share_of_the_face_hidden_from_above": 0.82, "widest_opening_from_above_Å": 2.8, "widest_opening_with_one_missing_Å": 3.6, "face's_protons_left_in_the_cell": {"O–H": 1}, "energy_of_adding_the_first_eV": {"r²SCAN+rVV10": -0.29, "rev-vdW-DF2": -0.31, "optB88-vdW": -0.46, "HSE06-D3(BJ)": -0.38, "ωB97M-V": -0.34, "spread": "0.17 eV (59%)"}, "loss_by_heat": {"equation": "C₄H₇O₂* + H* → C₃H₈ + CO₂*", "doubts": ["The step C₄H₇O₂* + H* → nPrCOOH uses up a cell's 1 remaining acidic H, so by itself it can take at most 1 of its 5 molecules, and only thins the layer.", "The step C₄H₇O₂* + H* → C₃H₈ + CO₂* uses up a cell's 1 remaining acidic H, so by itself it can take at most 1 of its 5 molecules, and only thins the layer.", "Some of these results are doubtful; see the notes after them."], "reaction_energy_with_the_by_product_in_the_gas_eV": {"r²SCAN+rVV10": 1.91, "rev-vdW-DF2": 1.82, "optB88-vdW": 1.98, "HSE06-D3(BJ)": 1.92, "ωB97M-V": 1.94, "spread": "0.16 eV (8%)"}, "vibrations": "estimated", "notes_on_the_results": {"doubts": ["A stretch of its way has no located saddle, and a higher one may lie there.", "The layer is crowded, in that its weakest molecule gains 0.3 eV less than a lone one in r²SCAN+rVV10. Any one molecule's loss can relieve that, so a fast loss may only thin the layer."]}}, "loss_by_H₂": {"equation": "C₄H₇O₂* + H₂ → nPrCOOH + H*", "doubts": ["Some of these results are doubtful; see the notes after them."], "reaction_energy_with_the_by_product_in_the_gas_eV": {"r²SCAN+rVV10": 1.33, "rev-vdW-DF2": 1.16, "optB88-vdW": 1.44, "HSE06-D3(BJ)": 1.15, "ωB97M-V": 1.36, "spread": "0.29 eV (22%)"}, "vibrations": "calculated", "log10_rate_per_molecule_per_second": {"r²SCAN+rVV10": [-14.5, -11.1, -8.9], "rev-vdW-DF2": [-14.3, -11.0, -8.8], "optB88-vdW": [-15.1, -11.6, -9.3], "HSE06-D3(BJ)": [-14.5, -11.1, -8.9], "ωB97M-V": [-16.5, -12.8, -10.2], "spread": [2.2, 1.8, 1.4]}, "notes_on_the_results": {"doubts": ["Another proposed path, which might be lower, came to nothing in DFT.", "One of its bonds parts where no saddle was located, so its saddle is that of another stage.", "The layer is crowded, in that its weakest molecule gains 0.3 eV less than a lone one in r²SCAN+rVV10. Any one molecule's loss can relieve that, so a fast loss may only thin the layer."]}}}}, "precursor_on_a_full_layer": {"Ru(0001)": {"note": "These take the layer as given, though r²SCAN+rVV10 doesn't show it to stay at 350 °C.", "doubts": ["Some of these results are doubtful; see the notes after them."], "whole_molecule": {"held_by": "the charge that it has traded with the surface, with no bond or hydrogen bond, going by distances", "shortest_distances_Å": {"its O to an inhibitor's H": 2.33}, "height_of_its_Ru_above_the_undisturbed_layer's_highest_heavy_atom_Å": 2.3, "bader_charge_of_the_bound_molecule_e": -0.5, "binding_energy_eV": {"r²SCAN+rVV10": -0.84, "rev-vdW-DF2": -0.72, "optB88-vdW": -0.86, "spread": "0.14 eV (17%)"}, "vibrations": "estimated", "desorption": {"log10_prefactor_per_second_at_250_C": 15.4, "log10_rate_constant_per_second": {"r²SCAN+rVV10": [6.7, 8.4, 9.5], "rev-vdW-DF2": [8.2, 9.6, 10.5], "optB88-vdW": [6.5, 8.2, 9.3], "spread": [1.7, 1.4, 1.2]}}}, "fastest_reaction_by_r²SCAN+rVV10_at_250_C": {"equation": "[C₄H₆O₂]H* + RuO₄ → [C₄H₆O₂]ORuO₂(OH)*, where the inhibitor's group is in square brackets", "doubts": ["Some of these results are doubtful; see the notes after them."], "sort": "an attack at a C–H bond of the inhibitor's, whose carbon is bonded to C", "lengths_at_its_top_Å": {"C–H, parting": 1.6, "H–O, forming": 1.07, "C–O, forming": 2.2}, "reaction_energy_eV": {"r²SCAN+rVV10": -1.62, "rev-vdW-DF2": -1.3, "optB88-vdW": -1.42, "spread": "0.32 eV (20%)"}, "vibrations": "estimated", "log10_prefactor_per_second_at_250_C": 10.9, "notes_on_the_results": {"doubts": ["Its saddle wasn't followed down to the reactants and the products."]}}, "notes_on_the_results": {"doubts": ["The whole precursor binds more strongly once it has entered between the inhibitors, which is listed as a reaction.", "The bound precursor is partly or wholly an ion, with no bond to the face or the layer. Such ions repel, so this binding holds only for about one to a cell, and doesn't show that they would fill the sites. No hybrid checked that transfer of charge, which semilocal functionals tend to overstate."]}}, "SiO₂": {"cell": "1.45 nm², with 156 atoms in the slab and its layer, 1×1 k-points and a cutoff of 540 eV", "whole_molecule": {"held_by": "no bond or hydrogen bond, going by distances", "shortest_distances_Å": {"its Ru to an inhibitor's O": 2.93}, "height_of_its_Ru_above_the_undisturbed_layer's_highest_heavy_atom_Å": -1.9, "bader_charge_of_the_bound_molecule_e": -0.04, "binding_energy_eV": {"r²SCAN+rVV10": -0.57, "rev-vdW-DF2": -0.41, "optB88-vdW": -0.6, "HSE06-D3(BJ)": -0.54, "spread": "0.19 eV (33%)"}, "vibrations": "estimated", "desorption": {"log10_prefactor_per_second_at_250_C": 15.4, "log10_rate_constant_per_second": {"r²SCAN+rVV10": [10.0, 11.0, 11.7], "rev-vdW-DF2": [11.9, 12.6, 13.0], "optB88-vdW": [9.6, 10.7, 11.5], "HSE06-D3(BJ)": [10.4, 11.3, 12.0], "spread": [2.3, 1.9, 1.5]}}}, "fastest_reaction_by_r²SCAN+rVV10_at_250_C": {"equation": "[C₄H₆O₂]H* + RuO₄ → [C₄H₆O₂]ORuO₂(OH)*, where the inhibitor's group is in square brackets", "sort": "an attack at a C–H bond of the inhibitor's, whose carbon is bonded to C", "lengths_at_its_top_Å": {"C–H, parting": 1.43, "H–O, forming": 1.15, "C–O, forming": 2.47}, "reaction_energy_eV": {"r²SCAN+rVV10": -1.43, "rev-vdW-DF2": -1.1, "optB88-vdW": -1.25, "HSE06-D3(BJ)": -2.12, "spread": "1.02 eV (71%)"}, "vibrations": "calculated and estimated", "log10_prefactor_per_second_at_250_C": 12.3}, "other_reactions": [{"equation": "O–H* + RuO₄ → O–RuO₃(OH)*", "doubts": ["Some of these results are doubtful; see the notes after them."], "r²SCAN+rVV10": {"reaction_energy_eV": 1.27}, "notes_on_the_results": {"doubts": ["At 250 °C its product mostly falls back.", "Its saddle wasn't followed down to the reactants and the products."]}}]}}, "precursor_on_a_layer_with_one_molecule_missing": {"Ru(0001)": {"note": "These take the layer as given, though r²SCAN+rVV10 doesn't show it to stay at 350 °C.", "doubts": ["Some of these results are doubtful; see the notes after them."], "whole_molecule": {"held_by": "the charge that it has traded with the surface, with no bond or hydrogen bond, going by distances", "shortest_distances_Å": {"its O to an inhibitor's H": 2.35}, "height_of_its_Ru_above_the_undisturbed_layer's_highest_heavy_atom_Å": 1.0, "bader_charge_of_the_bound_molecule_e": -0.58, "binding_energy_eV": {"r²SCAN+rVV10": -1.02, "rev-vdW-DF2": -0.8, "optB88-vdW": -0.98, "spread": "0.22 eV (22%)"}, "vibrations": "estimated", "desorption": {"log10_prefactor_per_second_at_250_C": 15.4, "log10_rate_constant_per_second": {"r²SCAN+rVV10": [4.6, 6.7, 8.1], "rev-vdW-DF2": [7.2, 8.8, 9.8], "optB88-vdW": [5.1, 7.1, 8.4], "spread": [2.6, 2.1, 1.7]}}}, "other_reactions": [{"equation": "[C₄H₆O₂]H* + RuO₄ → [C₄H₆O₂]ORuO₂(OH)*, where the inhibitor's group is in square brackets", "doubts": ["Some of these results are doubtful; see the notes after them."], "notes_on_the_results": {"doubts": ["Its saddle wasn't followed down to the reactants and the products."]}}], "notes_on_the_results": {"doubts": ["The whole precursor binds more strongly once it has entered between the inhibitors, which is listed as a reaction.", "The bound precursor is partly or wholly an ion, with no bond to the face or the layer. Such ions repel, so this binding holds only for about one to a cell, and doesn't show that they would fill the sites. No hybrid checked that transfer of charge, which semilocal functionals tend to overstate."]}}, "SiO₂": {"cell": "1.45 nm², with 145 atoms in the slab and its layer, 1×1 k-points and a cutoff of 540 eV", "whole_molecule": {"held_by": "no bond or hydrogen bond, going by distances", "shortest_distances_Å": {"its Ru to the face's O": 3.0}, "height_of_its_Ru_above_the_undisturbed_layer's_highest_heavy_atom_Å": -2.2, "bader_charge_of_the_bound_molecule_e": -0.05, "binding_energy_eV": {"r²SCAN+rVV10": -0.58, "rev-vdW-DF2": -0.38, "optB88-vdW": -0.58, "HSE06-D3(BJ)": -0.51, "spread": "0.20 eV (34%)"}, "vibrations": "estimated", "desorption": {"log10_prefactor_per_second_at_250_C": 15.4, "log10_rate_constant_per_second": {"r²SCAN+rVV10": [9.8, 10.9, 11.6], "rev-vdW-DF2": [12.1, 12.8, "at once"], "optB88-vdW": [9.9, 10.9, 11.6], "HSE06-D3(BJ)": [10.6, 11.6, 12.2], "spread": [2.3, 1.9, null]}}}, "fastest_reaction_by_r²SCAN+rVV10_at_250_C": {"equation": "[C₄H₆O₂]H* + RuO₄ → [C₄H₆O₂]ORuO₂(OH)*, where the inhibitor's group is in square brackets", "sort": "an attack at a C–H bond of the inhibitor's, whose carbon is bonded to C", "lengths_at_its_top_Å": {"C–H, parting": 1.48, "H–O, forming": 1.12, "C–O, forming": 2.61}, "reaction_energy_eV": {"r²SCAN+rVV10": -1.09, "rev-vdW-DF2": -0.66, "optB88-vdW": -0.82, "HSE06-D3(BJ)": -1.73, "spread": "1.07 eV (98%)"}, "vibrations": "calculated and estimated", "log10_prefactor_per_second_at_250_C": 12.2}, "other_reactions": [{"equation": "O–H* + RuO₄ → O–RuO₃(OH)*", "r²SCAN+rVV10": {"reaction_energy_eV": 0.63}, "notes_on_the_results": {"doubts": ["At 250 °C its product mostly falls back."]}}]}}, "comparison": {"about": "These are calculated steps on ideal slabs, and no forecast of whether or where a film grows, even where the methods agree. A rule that we built on such steps called 22 of 50 published cases of selective deposition rightly (44%), where always saying “no selectivity” gets 25. What follows comes from the same states as the rates above. The precursor's uptake is how often an empty site gains it for at least a second. Where the bound molecule stays that long, every collision is assumed to count, less any that a calculated saddle before that state turns back. Otherwise it's the collisions times the chance of its likeliest reaction that leaves its central atom there. It has a range where a product can fall back or carry that atom off, or where the whole molecule, if it ignored its neighbours, would fill most sites but leaves within a second, as the further step that uses that state up takes a second or no time. Where r²SCAN+rVV10 has a by-product leave within that second, its calculated exit is the further step, and gives no range. By our own criterion the inhibitor stays where a lone molecule takes the layer's form within 100 s at 100 Pa, and then can't return to the gas within a second. A form that loses an H to a metal, or an acidic one to a bare metallic nitride's N or a metal's adsorbed O (whose hop to the metal is assumed), stays instead unless it's over 0.2 eV uphill in free energy, with that H adsorbed or gone as H₂ at 0.1 Pa, and always where we lack the H's energy. The layer is then taken to be complete, unless heat removes one of its molecules, or takes one over the top of a scission on a metal (other than a β hydrogen's), within a second, which may only thin it, and the precursor then has no rate. Nor has it where a form that wouldn't last crosses such a top, or loses one of two fragments other than H, sooner than it returns to the gas. Otherwise, where no form stays the surface is taken to be clean, though a few molecules may still break there, and where only another form does, whose layer wasn't calculated, the precursor has no rate. A layer is full by our own cut-off on what a further molecule gains, and a missing molecule's site is as it was before the inhibitor came. Further bonds, cross-links and reactions of a molecule's leftover ligands are left out, and only a few sorts of loss were searched. A form that has given off a by-product is assumed not to return, though on a hydroxylated oxide it might, by taking a neighbouring OH's proton.", "the_inhibitor's_fate": {"Ru(0001)": {"note": "These leave out a possible way of decomposing, which wasn't searched.", "r²SCAN+rVV10": ["stays", "stays", "thins or decomposes"], "rev-vdW-DF2": ["stays", "thins or decomposes", "thins or decomposes"], "optB88-vdW": ["stays", "thins or decomposes", "thins or decomposes"]}, "SiO₂": {"r²SCAN+rVV10": ["stays", "stays unless it decomposes", "stays unless it decomposes"], "rev-vdW-DF2": ["stays unless it decomposes", "stays unless it decomposes", "stays unless it decomposes"], "optB88-vdW": ["stays", "stays unless it decomposes", "stays unless it decomposes"], "HSE06-D3(BJ)": ["stays", "stays unless it decomposes", "stays unless it decomposes"], "ωB97M-V": ["stays", "stays unless it decomposes", "stays unless it decomposes"]}}, "log10_of_the_precursor's_uptake_on_Ru(0001)_over_that_on_SiO₂": {"without the inhibitor": {"r²SCAN+rVV10": ["11.3 to 23.4", "10.0 to 22.0", "9.1 to 21.1"], "rev-vdW-DF2": ["12.2 to 24.7", "10.7 to 23.1", "9.6 to 21.9"], "optB88-vdW": ["10.1 to 22.2", "9.0 to 21.1", "8.2 to 20.3"], "spread": [2.5, 2.0, 1.6]}}, "at_250_C": {"the inhibitor": "By r²SCAN+rVV10, on Ru(0001) the inhibitor stays, and on SiO₂ it stays unless it decomposes. On Ru(0001) heat breaks up a better-held molecule of the layer in very roughly 10^1 s (C₄H₇O₂* → C₄H₇O* + O*, +1.1 eV), though its fragments lie so high, where its path ended, that they would nearly always rejoin. What that leaves can differ from the calculated gap. On Ru(0001) the layer may decompose far sooner than calculated, by a scission that wasn't searched. On Ru(0001) no rate is given for the layer's loss by H₂. On SiO₂ no path was found for a loss by heat (C₄H₇O₂* + H* → nPrCOOH), but its energy is only +1.6 eV, so heat may thin the layer. By rev-vdW-DF2 and optB88-vdW, on Ru(0001) it thins or decomposes. The film's own surface is like Ru(0001), so in this model further doses of the inhibitor would fare on the film as they do there.", "without the inhibitor": "By r²SCAN+rVV10, on Ru(0001) the precursor binds by 4.8 eV and stays, and is assumed to be taken up at every collision, which is an upper limit, as any barrier on its way in is left out. On SiO₂ the precursor is taken up by reacting (O–H* + RuO₄ → O–RuO₃(OH)*), at under 10^-10 s⁻¹, or at about 10^-6 s⁻¹ if that product, which can fall back, is used up at once. Its calculated uptake is at least tenfold faster on Ru(0001) by all 3 methods."}}, "run_times": {"about": "Measured hours of all the calculations that this pair draws on, most of which other records share. A card is a GPU.", "programs": ["dft", "dft", "PET-MAD-S 1.6.0", "simple-dftd3 1.7"], "r²SCAN+rVV10": {"core_hours": 2142.75}, "rev-vdW-DF2": {"core_hours": 413.63}, "optB88-vdW": {"core_hours": 415.47}, "HSE06-D3(BJ)": {"core_hours": 73.66, "card_hours": 0.05}, "ωB97M-V": {"core_hours": 115.88, "card_hours": 0.1}, "searches, and other runs": {"core_hours": 1048.28, "card_hours": 0.31}}}